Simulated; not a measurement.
{"material": "NbIr on β-Ga₂O₃(100)", "family": "contacts to zinc oxide and gallium oxide", "design": {"semiconductor": "beta-Ga2O3", "face": "(100)", "contact": "NbIr"}, "name": "NbIr on β-Ga₂O₃(100)", "semiconductor": "beta-Ga2O3", "semiconductor_face": "(100)", "contact": "NbIr", "contact_structure": "relaxed from COD 2310164", "contact_space_group": "P4/mmm", "spin": "none, so any magnetic order is left out", "terminating_element": null, "segregated_element": null, "method": "Periodic cells of alternating semiconductor and contact, each with two interfaces and its own orientation of the contact, which takes the strain. The learned potential PET-MAD chose each cell's endings and arrangement. The DFT code then relaxed all but the semiconductor's middle in r²SCAN (PAW, 480 eV). A barrier joins r²SCAN's Fermi level to the bulk's HSE06 band edges through the electrostatic potential in that middle. It and the interface energy are means of the cell's two interfaces. The interface energy is against the bulk semiconductor and the strained contact, whose strain energy is the learned potential's, at the chemical potentials given, which are in the middle of any range that is left free, and against the pure element for any added atoms. That with no reservoir has each cell at the potentials that favour it least, of those that the two crystals allow. A relaxation has settled once its forces are under 0.12 eV/Å and the next step promises under 0.03 eV, or once they are under 0.35 eV/Å and two steps have gained under 0.03 eV.", "check_against_measurements": {"summary": "This method failed its comparison with measurements on such contacts. Against published electron barriers of 28 contacts on ZnO and β-Ga₂O₃, it was 0.57 eV off (root mean square), and 0.28 eV too low on average. The difference between two contacts was 0.75 eV off, which is worse than the 0.25 eV of predicting none, as it makes barriers vary with the metal far more than measured ones do. Compounds and interface energies are unchecked. That comparison came before the search was made to favour stoichiometric faces, and a rerun of most of its cases was still worse than predicting none. The calculated gaps of ZnO and β-Ga₂O₃ are only 2.50 and 4.19 eV, against a measured 3.35 (as quoted in Allen's thesis, University of Canterbury, 2008) and 4.88 (as quoted by Mock et al., Physical Review B 96, 245205, 2017), so hole barriers are probably too low. So these values are this method's, and aren't known to be a real contact's.", "properties": {}}, "notes": ["every interface is clean and at 0 K; the search lets the outer 3 to 4 Å of each crystal mix, which for a reactive metal can take up most or all of the contact, as that may be only 11 Å thick", "the search is short and can miss the lowest arrangement, and the barriers have no image lowering or band bending", "the k-mesh is shifted to leave out the zone's centre, so states at a band's very edge aren't sampled; a negative barrier means that the Fermi level lies in the band, and its size is rough", "in choosing the cells, any more or less O than a stoichiometric face has was priced at whichever end of the semiconductor's range of chemical potentials favours it least"], "caution": "Some of these results are doubtful; see the notes after them.", "electron_barrier_eV": 0.24, "hole_barrier_eV": 3.95, "hse06_band_gap_eV": 4.19, "interface_energy_J_per_m2": -0.39, "interface_energy_with_no_reservoir_J_per_m2": 1.14, "values_are": "means over the cells", "cells_without_a_result": 0, "barrier_standard_error_eV": 0.2, "barrier_standard_error_is": "from these cells' scatter", "chemical_potentials_against_the_elements_eV": {"Ga": -2.61, "O": -1.74, "Nb": -0.59, "Ir": -0.59}, "cells": [{"contact_face": "(001)", "contact_strains_percent": [6.2, 1.5], "area_angstrom2": 35.3, "formula": "Ga29Ir12Nb15O46", "electron_barrier_eV": 0.03, "hole_barrier_eV": 4.15, "interface_energy_J_per_m2": -0.11, "rough_electron_barriers_at_the_semiconductors_upper_and_lower_faces_from_the_field_in_its_middle_eV": [-0.19, 0.25], "k_mesh": [6, 4, 1], "largest_force_eV_per_angstrom": 0.101, "relaxation_settled": true, "thickest_mixed_layer_angstrom": 0.5, "contact_atoms": 27, "contact_atoms_over_3.6_angstrom_from_the_semiconductors": 13, "structure_from_the_learned_potential": {"lattice_angstrom": [[0.0, 5.808, 0.0], [-6.077, 0.0, 0.0], [3.033, 1.429, 34.936]], "species": ["Ir", "Ir", "Ir", "Ir", "Ga", "Nb", "Nb", "Nb", "O", "O", "O", "O", "Ga", "Ga", "Ga", "Ga", "O", "O", "O", "O", "O", "O", "O", "O", "Ga", "Ga", "Ga", "Ga", "O", "O", "O", "O", "Ga", "Ga", "Ga", "Ga", "O", "O", "O", "O", "O", "O", "O", "O", "Ga", "Ga", "Ga", "Ga", "O", "O", "O", "O", "Ga", "Ga", "Ga", "Ga", "O", "O", "O", "O", "O", "O", "O", "O", "Ga", "Ga", "Ga", "Ga", "O", "O", "O", "O", "Ga", "Ga", "Ga", "Ga", "O", "O", "O", "O", "O", "O", "Nb", "Nb", "Nb", "Nb", "Ir", "Ir", "Ir", "Ir", "Nb", "Nb", "Nb", "Nb", "Ir", "Ir", "Ir", "Ir", "Nb", "Nb", "Nb", "Nb"], "cartesian_positions_angstrom": [[-4.574, 0.04, -12.28], [-4.585, 2.906, -12.266], [-1.49, 0.04, -12.276], [-1.481, 2.905, -12.264], [-3.035, 4.347, -10.893], [-6.072, 4.445, -10.561], [-6.066, 1.448, -10.512], [-3.041, 1.36, -10.398], [-6.075, 0.017, -9.054], [-3.037, 0.139, -8.981], [-6.074, 2.945, -8.907], [-3.037, 2.901, -8.886], [-1.528, 2.95, -7.79], [-4.544, 2.949, -7.788], [0.001, 5.77, -7.082], [-3.037, 5.768, -7.065], [-1.516, 4.559, -6.981], [-4.557, 4.559, -6.982], [-1.5, 1.354, -6.898], [-4.573, 1.353, -6.898], [-3.037, 0.156, -5.087], [0.001, 0.153, -5.083], [-3.038, 2.77, -4.931], [0.0, 2.77, -4.931], [-1.519, 1.561, -4.864], [-4.557, 1.561, -4.864], [-3.038, 4.38, -4.054], [0.0, 4.38, -4.054], [-1.519, 4.423, -3.02], [-4.557, 4.423, -3.02], [-1.519, 1.426, -2.931], [-4.557, 1.426, -2.931], [0.0, 1.469, -1.897], [-3.038, 1.469, -1.897], [-1.519, 4.288, -1.087], [-4.557, 4.288, -1.087], [0.0, 3.079, -1.02], [-3.038, 3.079, -1.02], [0.0, 5.69, -0.913], [-3.038, 5.69, -0.913], [-1.519, 4.504, 0.913], [-4.557, 4.504, 0.913], [-1.519, 1.308, 1.02], [-4.557, 1.308, 1.02], [0.0, 0.099, 1.087], [-3.038, 0.099, 1.087], [-1.519, 2.918, 1.897], [-4.557, 2.918, 1.897], [0.0, 2.961, 2.931], [-3.038, 2.961, 2.931], [0.0, 5.772, 3.02], [-3.038, 5.772, 3.02], [-4.557, 0.006, 4.054], [-1.519, 0.006, 4.054], [0.0, 2.826, 4.864], [-3.038, 2.826, 4.864], [-4.557, 1.616, 4.931], [-1.519, 1.616, 4.931], [-4.557, 4.234, 5.075], [-1.519, 4.234, 5.076], [-3.038, 3.045, 6.902], [-0.001, 3.044, 6.902], [-3.04, 5.644, 7.015], [-0.001, 5.644, 7.014], [-1.52, 4.44, 7.047], [-4.559, 4.439, 7.046], [-3.039, 1.456, 7.841], [-0.0, 1.456, 7.841], [-1.52, 1.479, 8.903], [-4.558, 1.479, 8.903], [-4.557, 4.328, 9.024], [-1.518, 4.328, 9.024], [-6.076, 4.355, 10.053], [-3.037, 4.355, 10.052], [-1.518, 1.456, 10.803], [-4.557, 1.456, 10.803], [-3.038, 0.189, 10.947], [-0.0, 0.19, 10.948], [-6.076, 2.716, 10.963], [-3.038, 2.716, 10.962], [-4.56, 4.357, 12.265], [-1.52, 4.357, 12.265], [-3.042, 5.706, 13.157], [-0.004, 5.706, 13.158], [-6.076, 3.006, 13.162], [-3.038, 3.005, 13.162], [-1.524, 1.45, 15.005], [-4.559, 1.45, 15.005], [-4.558, 4.356, 15.143], [-1.525, 4.356, 15.143], [-0.001, 5.838, 16.944], [-3.039, 5.84, 16.951], [-0.001, 2.867, 16.942], [-3.039, 2.869, 16.954], [-1.511, 1.447, 18.84], [-4.568, 1.447, 18.84], [-1.512, 4.353, 18.823], [-4.57, 4.353, 18.822], [-0.002, 5.794, 20.727], [-3.042, 5.787, 20.698], [-0.002, 2.917, 20.715], [-3.042, 2.908, 20.723]]}, "structure_relaxed_in_r2scan": {"lattice_angstrom": [[0.0, 5.808, 0.0], [-6.077, 0.0, 0.0], [3.034, 1.481, 34.772]], "species": ["Ir", "Ir", "Ir", "Ir", "Ga", "Nb", "Nb", "Nb", "O", "O", "O", "O", "Ga", "Ga", "Ga", "Ga", "O", "O", "O", "O", "O", "O", "O", "O", "Ga", "Ga", "Ga", "Ga", "O", "O", "O", "O", "Ga", "Ga", "Ga", "Ga", "O", "O", "O", "O", "O", "O", "O", "O", "Ga", "Ga", "Ga", "Ga", "O", "O", "O", "O", "Ga", "Ga", "Ga", "Ga", "O", "O", "O", "O", "O", "O", "O", "O", "Ga", "Ga", "Ga", "Ga", "O", "O", "O", "O", "Ga", "Ga", "Ga", "Ga", "O", "O", "O", "O", "O", "O", "Nb", "Nb", "Nb", "Nb", "Ir", "Ir", "Ir", "Ir", "Nb", "Nb", "Nb", "Nb", "Ir", "Ir", "Ir", "Ir", "Nb", "Nb", "Nb", "Nb"], "cartesian_positions_angstrom": [[-4.592, -0.02, -12.242], [-4.608, 2.84, -12.255], [-1.481, -0.02, -12.243], [-1.466, 2.84, -12.254], [-3.037, 4.267, -10.955], [-6.076, 4.408, -10.58], [-6.075, 1.402, -10.517], [-3.038, 1.32, -10.448], [-6.076, -0.015, -9.03], [-3.038, 0.258, -8.928], [-6.076, 2.91, -8.886], [-3.038, 2.936, -8.888], [-1.54, 2.945, -7.793], [-4.535, 2.945, -7.793], [0.0, 5.761, -7.092], [-3.038, 5.767, -7.064], [-1.522, 4.553, -6.959], [-4.553, 4.553, -6.959], [-1.498, 1.358, -6.858], [-4.578, 1.358, -6.858], [-3.038, 0.162, -5.049], [0.0, 0.156, -5.047], [-3.038, 2.77, -4.931], [0.0, 2.77, -4.931], [-1.519, 1.561, -4.864], [-4.557, 1.561, -4.864], [-3.038, 4.38, -4.054], [0.0, 4.38, -4.054], [-1.519, 4.423, -3.02], [-4.557, 4.423, -3.02], [-1.519, 1.426, -2.931], [-4.557, 1.426, -2.931], [0.0, 1.469, -1.897], [-3.038, 1.469, -1.897], [-1.519, 4.288, -1.087], [-4.557, 4.288, -1.087], [0.0, 3.079, -1.02], [-3.038, 3.079, -1.02], [0.0, 5.69, -0.913], [-3.038, 5.69, -0.913], [-1.519, 4.504, 0.913], [-4.557, 4.504, 0.913], [-1.519, 1.308, 1.02], [-4.557, 1.308, 1.02], [0.0, 0.099, 1.087], [-3.038, 0.099, 1.087], [-1.519, 2.918, 1.897], [-4.557, 2.918, 1.897], [0.0, 2.961, 2.931], [-3.038, 2.961, 2.931], [0.0, 5.772, 3.02], [-3.038, 5.772, 3.02], [-4.557, 0.006, 4.054], [-1.519, 0.006, 4.054], [0.0, 2.826, 4.864], [-3.038, 2.826, 4.864], [-4.557, 1.616, 4.931], [-1.519, 1.616, 4.931], [-4.558, 4.227, 5.044], [-1.519, 4.227, 5.044], [-3.039, 3.041, 6.877], [-0.001, 3.041, 6.877], [-3.039, 5.653, 6.973], [-0.001, 5.653, 6.972], [-1.52, 4.445, 7.045], [-4.558, 4.445, 7.045], [-3.04, 1.453, 7.85], [-0.001, 1.452, 7.85], [-1.52, 1.476, 8.893], [-4.559, 1.476, 8.893], [-4.56, 4.333, 8.986], [-1.52, 4.333, 8.986], [-6.078, 4.353, 10.036], [-3.04, 4.354, 10.033], [-1.521, 1.453, 10.829], [-4.56, 1.453, 10.83], [-3.04, 0.188, 10.923], [-0.003, 0.189, 10.921], [-6.079, 2.717, 10.94], [-3.04, 2.718, 10.937], [-4.561, 4.362, 12.225], [-1.521, 4.362, 12.225], [-3.041, 5.704, 13.134], [-0.003, 5.694, 13.135], [-6.078, 3.014, 13.14], [-3.04, 3.02, 13.134], [-1.526, 1.467, 14.855], [-4.556, 1.467, 14.856], [-4.551, 4.377, 15.084], [-1.531, 4.377, 15.084], [-0.003, 5.859, 16.871], [-3.041, 5.849, 16.883], [-0.003, 2.866, 16.867], [-3.041, 2.845, 16.875], [-1.509, 1.436, 18.722], [-4.574, 1.436, 18.723], [-1.511, 4.341, 18.666], [-4.571, 4.341, 18.666], [-0.003, 5.784, 20.538], [-3.041, 5.782, 20.497], [-0.003, 2.921, 20.533], [-3.041, 2.9, 20.558]]}}, {"contact_face": "(100)", "contact_strains_percent": [2.0, -6.2], "area_angstrom2": 52.9, "formula": "Ga52Ir20Nb24O83", "electron_barrier_eV": 0.44, "hole_barrier_eV": 3.75, "interface_energy_J_per_m2": -0.67, "k_mesh": [4, 4, 1], "largest_force_eV_per_angstrom": 0.054, "relaxation_settled": true, "thickest_mixed_layer_angstrom": 1.7, "contact_atoms": 44, "contact_atoms_over_3.6_angstrom_from_the_semiconductors": 20, "structure_from_the_learned_potential": {"lattice_angstrom": [[3.038, 5.808, 0.0], [-6.077, 5.808, 0.0], [0.229, -3.657, 40.261]], "species": ["Nb", "Nb", "Nb", "Nb", "Nb", "Ir", "Ir", "Ir", "Ir", "Ir", "Ga", "Nb", "Nb", "Nb", "Nb", "Nb", "O", "O", "O", "O", "O", "O", "O", "O", "O", "O", "O", "Ga", "Ga", "Ga", "Ga", "Ga", "Ga", "O", "O", "O", "O", "O", "O", "Ga", "Ga", "Ga", "Ga", "Ga", "Ga", "O", "O", "O", "O", "O", "O", "O", "O", "O", "O", "O", "O", "Ga", "Ga", "Ga", "Ga", "Ga", "Ga", "O", "O", "O", "O", "O", "O", "Ga", "Ga", "Ga", "Ga", "Ga", "Ga", "O", "O", "O", "O", "O", "O", "O", "O", "O", "O", "O", "O", "Ga", "Ga", "Ga", "Ga", "Ga", "Ga", "O", "O", "O", "O", "O", "O", "Ga", "Ga", "Ga", "Ga", "Ga", "Ga", "O", "O", "O", "O", "O", "O", "O", "O", "O", "O", "O", "O", "Ga", "Ga", "Ga", "Ga", "Ga", "Ga", "O", "O", "O", "O", "O", "O", "Ga", "Ga", "Ga", "Ga", "O", "Ga", "Ga", "O", "O", "O", "O", "O", "O", "O", "O", "O", "O", "O", "Nb", "Nb", "Nb", "Nb", "Ga", "Ga", "Ga", "Ir", "Ir", "Ir", "Ir", "Ir", "Nb", "Nb", "Nb", "Nb", "Nb", "Ir", "Ir", "Ir", "Ir", "Ir", "Nb", "Nb", "Nb", "Nb", "Nb", "Ir", "Ir", "Ir", "Ir", "Ir"], "cartesian_positions_angstrom": [[-0.533, 8.686, -17.249], [-2.904, 7.426, -17.131], [-0.98, 4.077, -17.087], [1.421, 5.264, -16.988], [-5.273, 6.297, -16.981], [-1.438, 1.818, -15.806], [1.11, 2.858, -15.75], [-0.908, 6.458, -15.682], [-3.114, 4.936, -15.68], [-2.591, 9.836, -15.65], [-0.161, 8.319, -14.195], [-3.102, 7.306, -14.161], [0.053, 1.47, -13.815], [-1.509, 4.614, -13.521], [1.582, 4.253, -13.397], [-4.515, 4.594, -13.289], [0.198, 5.564, -13.168], [-0.08, 3.109, -12.815], [-2.859, 5.819, -12.758], [2.9, 5.654, -12.764], [-2.996, 8.805, -12.733], [-4.46, 4.253, -11.069], [1.494, 4.202, -11.042], [-1.539, 4.242, -11.06], [-1.543, 1.664, -10.957], [-4.606, 7.432, -10.936], [-1.466, 7.473, -10.896], [-3.048, 8.598, -10.79], [-0.026, 2.897, -10.753], [-3.024, 2.889, -10.724], [1.514, 5.826, -10.088], [-1.513, 5.83, -10.052], [-4.554, 5.825, -10.026], [-0.015, 0.006, -9.032], [0.01, 5.816, -9.021], [-3.029, 5.851, -9.01], [-3.037, 8.748, -8.894], [-0.011, 2.932, -8.86], [-3.029, 2.952, -8.84], [1.523, 2.942, -7.833], [-1.529, 8.746, -7.822], [-1.514, 2.944, -7.791], [-3.042, 11.56, -7.05], [0.005, 5.751, -7.048], [-3.039, 5.755, -7.042], [-4.562, 4.554, -6.982], [1.522, 4.544, -6.967], [-1.516, 4.558, -6.955], [-4.557, 7.151, -6.901], [-1.519, 7.15, -6.895], [1.521, 7.143, -6.889], [-3.042, 5.966, -5.061], [0.003, 0.157, -5.062], [0.001, 5.966, -5.061], [-3.038, 8.578, -4.931], [0.0, 2.77, -4.931], [0.0, 8.578, -4.931], [-1.519, 7.369, -4.864], [-4.557, 7.369, -4.864], [-1.519, 1.561, -4.864], [-3.038, 4.38, -4.054], [-3.038, 10.188, -4.054], [0.0, 4.38, -4.054], [-1.519, 4.423, -3.02], [-4.557, 4.423, -3.02], [1.519, 4.423, -3.02], [-1.519, 7.234, -2.931], [-4.557, 7.234, -2.931], [1.519, 7.234, -2.931], [0.0, 7.276, -1.897], [-3.038, 7.276, -1.897], [0.0, 1.469, -1.897], [-1.519, 4.288, -1.087], [-1.519, 10.096, -1.087], [1.519, 4.288, -1.087], [0.0, 3.079, -1.02], [-3.038, 3.079, -1.02], [-3.038, 8.886, -1.02], [0.0, 5.69, -0.913], [-3.038, 5.69, -0.913], [-3.038, 11.498, -0.913], [-1.519, 4.504, 0.913], [-4.557, 4.504, 0.913], [1.519, 4.504, 0.913], [-1.519, 7.116, 1.02], [-4.557, 7.116, 1.02], [1.519, 7.116, 1.02], [0.0, 5.907, 1.087], [-3.038, 5.907, 1.087], [0.0, 0.099, 1.087], [-1.519, 2.918, 1.897], [-1.519, 8.726, 1.897], [1.519, 2.918, 1.897], [0.0, 2.961, 2.931], [-3.038, 2.961, 2.931], [-3.038, 8.769, 2.931], [0.0, 5.772, 3.02], [-3.038, 5.772, 3.02], [-3.038, 11.58, 3.02], [1.519, 5.814, 4.054], [-1.519, 5.814, 4.054], [-4.557, 5.814, 4.054], [0.0, 2.826, 4.864], [0.0, 8.634, 4.864], [-3.038, 8.634, 4.864], [-4.557, 7.424, 4.931], [-1.519, 1.616, 4.931], [-1.519, 7.424, 4.931], [1.518, 4.23, 5.063], [-1.521, 4.233, 5.063], [-1.516, 10.039, 5.065], [-0.005, 3.046, 6.89], [-3.038, 8.855, 6.896], [-3.031, 3.043, 6.905], [-3.048, 11.449, 6.975], [0.004, 5.657, 6.984], [-3.033, 5.644, 6.994], [-4.559, 4.446, 7.039], [-1.512, 4.449, 7.039], [1.512, 4.442, 7.045], [-0.02, 1.446, 7.818], [-3.02, 7.263, 7.835], [0.005, 7.262, 7.857], [-4.569, 7.266, 8.844], [-1.515, 7.249, 8.904], [1.529, 7.268, 8.915], [-1.526, 10.148, 8.998], [-1.488, 4.351, 9.012], [1.5, 4.371, 9.024], [-3.03, 4.324, 9.995], [-3.044, 10.155, 10.042], [0.005, 4.434, 10.068], [-4.537, 7.259, 10.723], [-3.088, 8.507, 10.863], [-1.506, 7.418, 10.828], [1.497, 7.284, 10.834], [0.043, 8.56, 10.93], [0.043, 0.165, 10.971], [-3.062, 5.902, 11.018], [0.017, 2.78, 11.024], [-0.06, 6.008, 11.09], [1.421, 4.53, 12.531], [-1.639, 10.152, 12.692], [-1.621, 7.2, 12.802], [-1.45, 4.352, 12.865], [-1.324, 1.337, 12.855], [-4.617, 7.149, 12.912], [-3.075, 5.647, 13.161], [0.132, 3.097, 13.186], [-3.116, 11.37, 13.359], [-0.006, 5.874, 13.442], [-1.601, 8.697, 14.117], [-2.193, 3.741, 14.759], [-4.112, 7.52, 14.877], [1.95, 4.104, 15.385], [-2.191, 6.09, 15.714], [-4.768, 5.202, 15.781], [-0.304, 2.522, 15.79], [0.112, 7.416, 15.785], [-0.145, 4.903, 16.966], [-2.016, 8.59, 16.994], [2.221, 6.16, 17.148], [-2.628, 3.915, 17.383], [-4.376, 7.362, 17.476], [-0.49, 2.681, 18.728], [-2.297, 6.224, 18.696], [1.942, 3.889, 18.706], [0.116, 7.322, 18.633], [-4.754, 4.997, 18.73], [-0.21, 5.008, 20.053], [-2.019, 8.503, 20.146], [2.218, 6.187, 20.172], [-2.637, 3.856, 20.236], [-4.451, 7.335, 20.297], [-0.495, 2.676, 21.645], [-2.348, 6.212, 21.656], [1.911, 3.895, 21.637], [0.102, 7.302, 21.612], [-4.767, 4.984, 21.677]]}, "structure_relaxed_in_r2scan": {"lattice_angstrom": [[3.038, 5.808, 0.0], [-6.077, 5.808, 0.0], [0.317, -3.47, 40.091]], "species": ["Nb", "Nb", "Nb", "Nb", "Nb", "Ir", "Ir", "Ir", "Ir", "Ir", "Ga", "Nb", "Nb", "Nb", "Nb", "Nb", "O", "O", "O", "O", "O", "O", "O", "O", "O", "O", "O", "Ga", "Ga", "Ga", "Ga", "Ga", "Ga", "O", "O", "O", "O", "O", "O", "Ga", "Ga", "Ga", "Ga", "Ga", "Ga", "O", "O", "O", "O", "O", "O", "O", "O", "O", "O", "O", "O", "Ga", "Ga", "Ga", "Ga", "Ga", "Ga", "O", "O", "O", "O", "O", "O", "Ga", "Ga", "Ga", "Ga", "Ga", "Ga", "O", "O", "O", "O", "O", "O", "O", "O", "O", "O", "O", "O", "Ga", "Ga", "Ga", "Ga", "Ga", "Ga", "O", "O", "O", "O", "O", "O", "Ga", "Ga", "Ga", "Ga", "Ga", "Ga", "O", "O", "O", "O", "O", "O", "O", "O", "O", "O", "O", "O", "Ga", "Ga", "Ga", "Ga", "Ga", "Ga", "O", "O", "O", "O", "O", "O", "Ga", "Ga", "Ga", "Ga", "O", "Ga", "Ga", "O", "O", "O", "O", "O", "O", "O", "O", "O", "O", "O", "Nb", "Nb", "Nb", "Nb", "Ga", "Ga", "Ga", "Ir", "Ir", "Ir", "Ir", "Ir", "Nb", "Nb", "Nb", "Nb", "Nb", "Ir", "Ir", "Ir", "Ir", "Ir", "Nb", "Nb", "Nb", "Nb", "Nb", "Ir", "Ir", "Ir", "Ir", "Ir"], "cartesian_positions_angstrom": [[-0.477, 8.548, -17.168], [-2.87, 7.302, -17.077], [-0.943, 3.925, -16.945], [1.479, 5.106, -16.935], [-5.223, 6.144, -16.932], [-1.378, 1.575, -15.71], [1.16, 2.736, -15.668], [-0.848, 6.345, -15.614], [-3.055, 4.864, -15.629], [-2.487, 9.683, -15.595], [-0.145, 8.297, -14.188], [-3.034, 7.277, -14.179], [0.043, 1.474, -13.736], [-1.46, 4.677, -13.45], [1.6, 4.32, -13.426], [-4.489, 4.628, -13.299], [0.221, 5.573, -12.968], [-0.057, 3.139, -12.776], [-2.814, 5.821, -12.692], [2.956, 5.633, -12.708], [-3.086, 8.796, -12.724], [-4.481, 4.25, -11.044], [1.512, 4.21, -10.956], [-1.536, 4.244, -10.98], [-1.529, 1.684, -10.921], [-4.616, 7.444, -10.9], [-1.476, 7.5, -10.854], [-3.058, 8.634, -10.793], [-0.015, 2.932, -10.728], [-3.023, 2.904, -10.729], [1.514, 5.848, -10.067], [-1.52, 5.855, -10.032], [-4.563, 5.83, -10.023], [-0.013, 0.017, -8.996], [0.006, 5.839, -8.99], [-3.041, 5.85, -8.984], [-3.037, 8.744, -8.866], [-0.011, 2.933, -8.821], [-3.031, 2.955, -8.821], [1.526, 2.945, -7.824], [-1.528, 8.748, -7.82], [-1.521, 2.947, -7.785], [-3.042, 11.557, -7.048], [0.002, 5.75, -7.046], [-3.043, 5.753, -7.04], [-4.564, 4.549, -6.946], [1.519, 4.545, -6.935], [-1.52, 4.558, -6.924], [-4.558, 7.151, -6.872], [-1.522, 7.151, -6.868], [1.519, 7.145, -6.862], [-3.043, 5.973, -5.034], [0.001, 0.165, -5.035], [-0.001, 5.973, -5.034], [-3.038, 8.578, -4.931], [0.0, 2.77, -4.931], [0.0, 8.578, -4.931], [-1.519, 7.369, -4.864], [-4.557, 7.369, -4.864], [-1.519, 1.561, -4.864], [-3.038, 4.38, -4.054], [-3.038, 10.188, -4.054], [0.0, 4.38, -4.054], [-1.519, 4.423, -3.02], [-4.557, 4.423, -3.02], [1.519, 4.423, -3.02], [-1.519, 7.234, -2.931], [-4.557, 7.234, -2.931], [1.519, 7.234, -2.931], [0.0, 7.276, -1.897], [-3.038, 7.276, -1.897], [0.0, 1.469, -1.897], [-1.519, 4.288, -1.087], [-1.519, 10.096, -1.087], [1.519, 4.288, -1.087], [0.0, 3.079, -1.02], [-3.038, 3.079, -1.02], [-3.038, 8.886, -1.02], [0.0, 5.69, -0.913], [-3.038, 5.69, -0.913], [-3.038, 11.498, -0.913], [-1.519, 4.504, 0.913], [-4.557, 4.504, 0.913], [1.519, 4.504, 0.913], [-1.519, 7.116, 1.02], [-4.557, 7.116, 1.02], [1.519, 7.116, 1.02], [0.0, 5.907, 1.087], [-3.038, 5.907, 1.087], [0.0, 0.099, 1.087], [-1.519, 2.918, 1.897], [-1.519, 8.726, 1.897], [1.519, 2.918, 1.897], [0.0, 2.961, 2.931], [-3.038, 2.961, 2.931], [-3.038, 8.769, 2.931], [0.0, 5.772, 3.02], [-3.038, 5.772, 3.02], [-3.038, 11.58, 3.02], [1.519, 5.814, 4.054], [-1.519, 5.814, 4.054], [-4.557, 5.814, 4.054], [0.0, 2.826, 4.864], [0.0, 8.634, 4.864], [-3.038, 8.634, 4.864], [-4.557, 7.424, 4.931], [-1.519, 1.616, 4.931], [-1.519, 7.424, 4.931], [1.512, 4.223, 5.035], [-1.525, 4.226, 5.036], [-1.523, 10.032, 5.037], [-0.009, 3.045, 6.865], [-3.047, 8.854, 6.87], [-3.039, 3.043, 6.875], [-3.055, 11.454, 6.939], [-0.005, 5.66, 6.946], [-3.044, 5.651, 6.952], [-4.566, 4.449, 7.034], [-1.521, 4.453, 7.034], [1.505, 4.446, 7.041], [-0.03, 1.443, 7.816], [-3.041, 7.26, 7.831], [-0.008, 7.259, 7.848], [-4.583, 7.261, 8.833], [-1.531, 7.25, 8.873], [1.515, 7.273, 8.885], [-1.53, 10.15, 8.967], [-1.501, 4.353, 8.976], [1.491, 4.359, 8.987], [-3.038, 4.323, 9.98], [-3.05, 10.15, 10.02], [-0.007, 4.413, 10.045], [-4.561, 7.255, 10.736], [-3.097, 8.503, 10.822], [-1.515, 7.398, 10.815], [1.488, 7.26, 10.833], [0.029, 8.547, 10.88], [0.002, 0.157, 10.918], [-3.059, 5.903, 10.987], [0.007, 2.784, 11.003], [-0.06, 5.991, 11.034], [1.351, 4.558, 12.711], [-1.668, 10.188, 12.694], [-1.613, 7.218, 12.772], [-1.439, 4.33, 12.887], [-1.327, 1.342, 12.818], [-4.639, 7.137, 12.837], [-3.079, 5.646, 13.14], [0.108, 3.053, 13.216], [-3.123, 11.389, 13.43], [-0.064, 5.936, 13.498], [-1.641, 8.728, 14.094], [-2.174, 3.79, 14.76], [-4.074, 7.488, 14.833], [2.175, 3.974, 15.508], [-2.098, 6.101, 15.704], [-4.654, 5.268, 15.788], [-0.255, 2.561, 15.722], [0.176, 7.466, 15.718], [-0.026, 4.91, 16.864], [-1.902, 8.609, 16.957], [2.268, 6.228, 17.046], [-2.519, 3.954, 17.426], [-4.299, 7.366, 17.505], [-0.384, 2.733, 18.687], [-2.185, 6.259, 18.642], [2.026, 3.958, 18.639], [0.244, 7.341, 18.615], [-4.651, 5.023, 18.677], [-0.11, 5.05, 19.945], [-1.913, 8.55, 20.042], [2.355, 6.226, 20.082], [-2.53, 3.895, 20.246], [-4.315, 7.39, 20.259], [-0.361, 2.68, 21.573], [-2.217, 6.274, 21.569], [1.994, 3.995, 21.529], [0.246, 7.319, 21.514], [-4.668, 5.035, 21.591]]}}], "notes_on_the_results": {"notes": ["in cell 2 one or more of the contact's atoms have at least four O neighbours, as in their oxide, which the mixed layer's thickness can miss; the barrier is that of this reacted interface", "in cell 2 the two interfaces together hold much more O than the semiconductor's formula gives, as the search could add and remove atoms; a real contact with less O to draw on could have another barrier", "at electron barriers under 0.31 eV the Fermi level is inside r²SCAN's own conduction band, whose electrons may hold the barrier up", "in 1 of its 2 cells the two crystals have mixed, so the interface isn't abrupt: the barrier there is that of the mixed layer found, and not of the contact's own crystal and face, and the interface energy includes the heat of that reaction, as far as this thin cell and short search let it go", "the search could add or remove atoms at the chemical potentials given, as if from a reservoir, and the interface energy includes what that gained; had the two crystals been their only source, with pure elements left over, the same cells would give 1.14 J/m², or less if those elements reacted in turn", "the valence edge is the highest level on the k-mesh, without spin–orbit coupling, so the gap and the hole barrier may be a little over this method's converged values"]}, "run_times": ["structure search with the learned potential PET-MAD, 4 runs (102 to 207 atoms): 810 to 1,631 s each on 16 vCPUs (AMD EPYC).", "r²SCAN relaxation, 2 runs (102 to 179 atoms): 130 to 315 s each on 16 vCPUs (AMD EPYC).", "r²SCAN single point (102 atoms): 170 s on 16 vCPUs (AMD EPYC).", "r²SCAN single point (179 atoms): 223 s on 16 vCPUs (AMD EPYC)."]}